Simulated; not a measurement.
{"formula": "AgBiTe2", "space_group": "Pnma", "property": "band gap", "method": {"name": "HSE06, without phonons or spin–orbit coupling, but for the values that name the coupling", "program": "dft", "known_error": "In our tests on 56 compounds of Tl, Pb or Bi, HSE06 without spin–orbit coupling missed the measured gap by 0.5 eV on average, and was usually too wide."}, "notes": ["HSE06's band edges were sought on its k-mesh, at points where the ground state's bands lie at or near their edges, and where its own levels pointed to a narrower gap. So a place that symmetry doesn't fix is usually taken from those bands, and is only rough.", "The change that spin–orbit coupling makes to the gap is from HSE06 made self-consistent with it.", "The gap with the coupling is the one to compare with measurement.", "In our tests on 16 gaps under 4 eV, HSE06 with the coupling was 0.2 eV narrower than measured on average, and it can be 1 eV narrower in an ionic crystal.", "Coordinates of k are in the reciprocal axes of the conventional cell.", "The remaining notes are on the crystal's structure and ground state.", "The ground state's band edges weren't searched for again with spin–orbit coupling, so its gap with that may be too wide. The ground state's two gaps alone don't show whether spin–orbit coupling has inverted the bands."], "caution": "Some of these results are doubtful; see the notes after them.", "values": {"band_gap_eV": 1.04, "gap_type": "indirect", "valence_top_at": "near k = (0.24, 0, 0.16)", "conduction_bottom_at": "Γ", "least_direct_gap_eV": 1.28, "least_direct_gap_at": "Γ", "band_gap_with_spin_orbit_eV": 0.47, "least_direct_gap_with_spin_orbit_eV": 0.61}, "measured": ["Measured on AgBiTe2 (rocksalt (B1), Fm-3m): band gap 0.3 eV."], "structure": {"cell": {"a": 7.463, "b": 4.492, "c": 15.37}, "sites": [["Ag", "4c", 0.253, 0.25, 0.2072], ["Bi", "4c", 0.25, 0.25, 0.9827], ["Te", "4c", 0.0943, 0.25, 0.6149], ["Te", "4c", 0.4098, 0.25, 0.3678]], "relaxed_in": "r²SCAN+rVV10", "starting_structure": "a calculated one from the Alexandria database"}, "ground_state": {"method": "r²SCAN+rVV10", "program": "dft", "energy_above_hull_meV_per_atom": 62, "band_gap_eV": 0.83, "band_gap_with_spin_orbit_eV": 0.35, "magnetic_order": "none"}, "notes_on_the_results": {"notes": ["At their nearest, the two edges' k-points lie 0.21 Å⁻¹ apart.", "In so narrow a gap the coupling may have inverted the bands, which this calculation doesn't check.", "The remaining notes are on the crystal's structure and ground state.", "The crystal's relaxation moved far from the starting structure.", "Another structure of this formula, one from the Materials Project in space group R-3m, lies 49 meV per atom below the crystal."]}, "run_times": {"this_property": ["HSE06 single point with band energies (16 atoms, 30 k-points, bands at 9 k-points): 44 s on 32 vCPUs (Intel Xeon).", "HSE06 single point with band energies, 2 runs (16 atoms): 22 s (8 k-points, bands at 8 k-points) and 76 s (18 k-points, bands at 9 k-points) on 16 vCPUs.", "HSE06 single point (16 atoms, 30 k-points): 38 s on 32 vCPUs (Intel Xeon).", "HSE06 single point, 2 runs (16 atoms): 26 s (8 k-points) and 50 s (18 k-points) on 16 vCPUs (Intel Xeon).", "HSE06+SOC single point with band energies (16 atoms, 18 k-points, bands at 1 k-point): 1.9 min on 32 vCPUs (Intel Xeon).", "Together these used 2.5 vCPU-hours."]}}